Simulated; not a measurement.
{"reaction": "GeH2Me2 → GeH2Me + Me", "what": "Loss of Me from dimethylgermane as a radical, in the gas", "ligands": {"Me": "methyl"}, "about": "Each species is calculated as one uncharged molecule in vacuum, in its lowest form found, whatever its form in a real solid, liquid or vapour. Molecules are chosen to fill series, and some have never been made.", "series": ["Loss of Me from MH2Me2 as a radical, in the gas", "Loss of X from GeH2X2 as a radical, in the gas", "Loss of Me from GeMe2Z2 as a radical, in the gas", "Loss of Me from GeMeₙH₄₋ₙ as a radical, in the gas"], "method": {"program": "The DFT code, in Gaussian basis sets, with all electrons and scalar relativity (X2C).", "structures": "Shapes, conformers and spins were searched with the learned potential OrbMol-v2. The lowest few of each spin were then relaxed in PBE0-D3(BJ), which also gave the harmonic vibrations. That used x2c-TZVPPall on C and H, and the energies' basis on other atoms.", "energies": "Single points on those structures, each with a search for lower electronic states, in x2c-TZVPPall (quadruple zeta from K on) with added diffuse functions, and with no counterpoise correction. Open shells are unrestricted, and so is a singlet where that lowers it. Each species has the spin that is lowest in ωB97M-V, which is the main method. ωB97M(2) is a double hybrid.", "CCSD(T)": "On restricted Hartree–Fock orbitals, in x2c-TZVPPall, plus MP2's change on going to x2c-QZVPPall with added diffuse functions. Hf to Hg instead have cc-pwCVTZ-PP and cc-pwCVQZ-PP, with core potentials. The valence is correlated, with any shells just under it, and the rest is frozen. It isn't extrapolated to a complete basis.", "thermal_terms": "An ideal gas at 1 bar, of rigid rotors with PBE0-D3(BJ)'s unscaled harmonic vibrations. The entropy of modes under about 100 cm⁻¹ is damped by Grimme's formula. Only one conformer counts, so entropies and free energies of floppy molecules are rough. All the methods share these terms, and the spin–orbit shift.", "charges_and_bond_orders": "Intrinsic charges and spin populations come from the DFT code's own form of intrinsic atomic orbitals, and bond orders are Wiberg–Mayer indices in similar orbitals.", "spin_orbit_coupling": "Only degenerate radicals' first-order lowering is counted, from their PBE0 orbitals, or for a free atom from the DFT code's built-in PBE atom."}, "check_against_measurements": "On 36 measured main-group bond enthalpies (nearly all to H, halogens or alkyls, and none of them to Ga or In), ωB97M-V is off by a mean of 10 kJ/mol (3.1%), and passes the marks that were set beforehand. Its changes between like molecules are 18% off, and 40 of the 40 clear ones have the right sign. The other methods' mean errors are PBE0-D3(BJ) 4.7% on 39, r²SCAN-D4 5.4% on 39, ωB97M(2) 3.3%, CCSD(T) 3.3% on 38. Cases that the two ωB97M functionals were probably fitted to don't count for those.", "check_of_the_search": "Of 139 random reactions that were searched again, with 2.5 times the effort and other random starts, 0 of 263 species and 2 of 32 saddles came out over 4 kJ/mol lower. The largest fall in a barrier was 41 kJ/mol (13%). The reaction enthalpies moved by a mean of 0.1 kJ/mol (0.04%). That leaves out 1 whose repeat hadn't ended.", "products_less_reactants": {"enthalpy_at_298_K_kJ_per_mol": {"ωB97M-V": 329.4, "PBE0-D3(BJ)": 322.7, "r²SCAN-D4": 305.8, "ωB97M(2)": 336.8, "CCSD(T)": 331.8}, "agreement": "The 5 values agree on its sign. They span 31 kJ/mol, or 9% of ωB97M-V's.", "its_parts_kJ_per_mol": {"ωB97M-V electronic energy": 346.7, "spin–orbit shift": 0.0, "PBE0-D3(BJ) zero-point energy": -23.2, "heating to 298 K": 5.9}, "PBE0-D3(BJ)_entropy_at_298_K_J_per_mol_K": 164, "ωB97M-V_Gibbs_energy_at_1_bar_kJ_per_mol": {"298 K": 280, "500 K": 246, "700 K": 213}, "D3(BJ)_dispersion's_part_of_PBE0's_value_kJ_per_mol": 5.6}, "the_broken_bond_in_PBE0-D3(BJ)": {"ligand": "Me", "distances_Å": {"Ge–C": 1.948}, "bond_order": 0.94, "relaxed_force_constant_N_per_m": 261, "ligand's_intrinsic_charge_e": -0.24, "ligand's_Bader_charge_e": -0.37, "electronic_energy_to_part_the_unrelaxed_fragments_kJ_per_mol": 374, "their_relaxation_afterwards_kJ_per_mol": {"the rest": -1, "the ligand": -33}}, "ceilings_on_the_rate": {"method": "A rough ceiling, as no path was searched: the equilibrium constant, times the rate at which the two products would rejoin if every collision of hard spheres 5 Å across did so, and at most kT/h. A barrier to rejoining, a change of spin or the need to line up makes the real rate lower, perhaps by powers of ten. It's the forward rate alone, in the high-pressure limit, so a small molecule at a reactor's pressure can be far slower, and a surface far faster. The rates aren't checked against measurements, and an error of 10 kJ/mol changes one 8-fold at 300 °C. The methods share their entropies, whose error can be tenfold too, and isn't in the spread.", "200 °C": {"log10_of_the_rate_per_s": {"ωB97M-V": -17.7, "PBE0-D3(BJ)": -16.9, "r²SCAN-D4": -15.1, "ωB97M(2)": -18.5, "CCSD(T)": -17.9}, "spread_across_methods_in_powers_of_ten": 3.4, "in_ωB97M-V": {"set_by": "the products' parting", "ΔH_kJ_per_mol": 330, "log10_of_the_prefactor_of_exp(−ΔH/RT)_per_s": 18.8}}, "300 °C": {"log10_of_the_rate_per_s": {"ωB97M-V": -11.4, "PBE0-D3(BJ)": -10.7, "r²SCAN-D4": -9.2, "ωB97M(2)": -12.0, "CCSD(T)": -11.6}, "spread_across_methods_in_powers_of_ten": 2.8, "in_ωB97M-V": {"set_by": "the products' parting", "ΔH_kJ_per_mol": 330, "log10_of_the_prefactor_of_exp(−ΔH/RT)_per_s": 18.7}}, "400 °C": {"log10_of_the_rate_per_s": {"ωB97M-V": -6.9, "PBE0-D3(BJ)": -6.4, "r²SCAN-D4": -5.1, "ωB97M(2)": -7.5, "CCSD(T)": -7.1}, "spread_across_methods_in_powers_of_ten": 2.4, "in_ωB97M-V": {"set_by": "the products' parting", "ΔH_kJ_per_mol": 329, "log10_of_the_prefactor_of_exp(−ΔH/RT)_per_s": 18.6}}}, "species": [{"species": "GeH2Me2", "name": "dimethylgermane", "formula": "C2H8Ge", "spin": "singlet", "starts_relaxed": {"by the learned potential": 16, "by DFT, until clearly higher": 1}, "in_PBE0-D3(BJ)": {"bonds_to_the_centre": [{"ligand": "H", "count": 2, "distances_Å": {"Ge–H": 1.535}, "bond_order": 0.95, "relaxed_force_constant_N_per_m": 260, "ligand's_intrinsic_charge_e": -0.11}, {"ligand": "Me", "count": 2, "distances_Å": {"Ge–C": 1.948}, "bond_order": 0.94, "relaxed_force_constant_N_per_m": 261, "ligand's_intrinsic_charge_e": -0.24}], "angles_degrees": {"C–Ge–C": [111], "C–Ge–H": [110], "H–Ge–H": [108]}, "centre's_charge_e": {"intrinsic": 0.69, "Bader": 1.49}, "dipole_moment_D": 0.7, "highest_filled_level_eV": -8.5, "orbital_gap_eV": 8.33, "zero_point_energy_kJ_per_mol": 233.0, "entropy_at_298_K_J_per_mol_K": 312, "strongest_harmonic_infrared_bands_[cm⁻¹,km/mol]": [[610, 53], [850, 237], [893, 34], [2116, 306], [3152, 30]], "atoms_Å": "Ge 0.000 0.000 0.000; H -0.609 -1.404 0.119; H 0.763 0.294 1.298; C -1.420 1.312 -0.234; H -2.105 1.294 0.614; H -0.998 2.314 -0.318; H -1.985 1.096 -1.141; C 1.233 0.052 -1.507; H 1.684 1.042 -1.590; H 2.029 -0.682 -1.380; H 0.703 -0.167 -2.434"}}, {"species": "GeH2Me", "name": "dihydrido(methyl)germanium", "formula": "CH5Ge", "spin": "doublet", "⟨S²⟩_in_ωB97M-V": 0.751, "starts_relaxed": {"by the learned potential": 24, "by DFT, until clearly higher": 3}, "in_PBE0-D3(BJ)": {"bonds_to_the_centre": [{"ligand": "H", "count": 2, "distances_Å": {"Ge–H": 1.538}, "bond_order": 0.96, "relaxed_force_constant_N_per_m": 252, "ligand's_intrinsic_charge_e": -0.09}, {"ligand": "Me", "count": 1, "distances_Å": {"Ge–C": 1.953}, "bond_order": 0.98, "relaxed_force_constant_N_per_m": 247, "ligand's_intrinsic_charge_e": -0.21}], "angles_degrees": {"C–Ge–H": [111], "H–Ge–H": [110]}, "centre's_charge_e": {"intrinsic": 0.38, "Bader": 1.02}, "centre's_intrinsic_spin_population": 0.93, "dipole_moment_D": 0.86, "highest_filled_level_eV": -5.85, "orbital_gap_eV": 3.44, "zero_point_energy_kJ_per_mol": 131.7, "entropy_at_298_K_J_per_mol_K": 282, "strongest_harmonic_infrared_bands_[cm⁻¹,km/mol]": [[536, 20], [812, 44], [860, 102], [2072, 102], [2102, 180]], "atoms_Å": "Ge 0.000 0.000 0.000; H 0.436 0.743 1.274; H 1.147 -0.902 -0.488; C -0.566 1.247 -1.393; H 0.269 1.898 -1.661; H -0.886 0.700 -2.279; H -1.391 1.861 -1.035"}}, {"species": "Me", "name": "methyl radical", "formula": "CH3", "smiles": "[CH3]", "spin": "doublet", "⟨S²⟩_in_ωB97M-V": 0.753}], "run_times": ["search over shapes, conformers and spins, with the learned potential OrbMol-v2, 3 runs (4 to 11 atoms): 14 to 37 s each on 4 vCPUs (AMD EPYC).", "PBE0-D3(BJ) relaxations and vibrations, in the DFT code, 3 runs (4 to 11 atoms): 14 to 256 s each on 4 vCPUs (AMD EPYC, Intel Xeon).", "single points in four functionals, with PBE0's charges and bond orders, in the DFT code, 3 runs (4 to 11 atoms): 15 to 111 s each on 4 vCPUs (AMD EPYC).", "CCSD(T) in a triple-zeta basis, and MP2 in a quadruple-zeta one, in the DFT code, 2 runs (7 to 11 atoms): 23 to 34 s each on 8 vCPUs (AMD EPYC).", "CCSD(T) in a triple-zeta basis, and MP2 in a quadruple-zeta one, in the DFT code (4 atoms): 4 s on 4 vCPUs (AMD EPYC).", "PBE0-D3(BJ) single points of the two unrelaxed fragments, in the DFT code (7 atoms): 6 s on 4 vCPUs (AMD EPYC)."]}